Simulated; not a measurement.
{"formula": "Eu5Si3", "space_group": "I4/mcm", "property": "Bader charges", "method": {"name": "r²SCAN, with Bader's analysis of the density", "program": "our DFT code", "known_error": "In our tests on over 100 crystals, our DFT code's and VASP's mean charges of an element differed by 0.01 e in the median, and by about 0.3 e at most, in perchlorates, where our DFT code's match a calculation with all the electrons."}, "notes": ["Sites are numbered by element in the order of the structure's list, and are given only where an element's atoms differ by 0.05 e or more.", "A Bader charge is not an oxidation state: in a salt it's usually smaller, and in an alloy it also counts how the atoms share the space.", "Our own script averages the atoms' charges, and gives any maximum of the density on a bond between two like atoms of a non-metal or metalloid to those atoms.", "Electrons between the atoms, as in an electride, count as an atom's unless the density has a maximum there.", "The remaining notes are on the crystal's structure and ground state.", "r²SCAN puts Eu's filled 4f levels too high, which narrows the gap of a compound of divalent Eu or closes it, and its volume can be 5% too small.", "r²SCAN can choose the wrong magnetic order in a metal."], "values": {"mean_charges_e": {"Eu": 1.1, "Si": -1.84}, "charges_of_unlike_sites_e": {"Si1": -2.24, "Si2": -1.63}, "mean_basin_volumes_Å3": {"Eu": 24.0, "Si": 35.2}}, "structure": {"cell": {"a": 7.813, "c": 14.786}, "sites": [["Eu", "4c", 0, 0, 0], ["Eu", "16l", 0.1772, 0.6772, 0.1461], ["Si", "4a", 0, 0, 0.25], ["Si", "8h", 0.3906, 0.8906, 0]], "relaxed_in": "r²SCAN", "starting_structure": "a calculated one from the Materials Project"}, "ground_state": {"method": "r²SCAN", "program": "our DFT code", "energy_above_hull_meV_per_atom": 0, "magnetic_order": "ferromagnetic"}, "run_times": {"this_property": ["Our DFT code, r²SCAN single point with Bader charges (16 atoms, 200 k-points, spin-polarised): 65 s on 16 vCPUs (AMD EPYC)."]}}